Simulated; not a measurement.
{"formula": "Gd2Re3B6", "space_group": "C2/c", "property": "magnetic ground state among collinear orders", "method": {"name": "r²SCAN", "program": "dft", "known_error": "On compounds whose moments are Gd's in our tests, it told rightly whether a magnet has a net moment or is an antiferromagnet in 74 of 88, and gave a net moment to 14 of the 68 antiferromagnets. Its competing phases and elements may have used one too. Put on one zero, their energies agreed within 0.13 meV per atom in nine of ten, but about one magnetic run in fifty ended in another state."}, "notes": ["The moments are spins alone, and a site's is that within a sphere whose radius is about 0.4 of its atom's shortest bond.", "A label such as Re1 counts that element's sites, in the structure's order.", "The values with spin–orbit coupling rest on a further run, with no atom moved and the spins started along c. All the others leave it out.", "The polarisation is averaged over about 0.1 eV.", "r²SCAN can choose the wrong magnetic order in a metal."], "caution": "Some of these results are doubtful; see the notes after them.", "structure": {"cell": {"a": 6.779, "b": 10.438, "c": 7.507, "beta": 91.06}, "sites": [["Gd", "8f", 0.229, 0.1728, 0.1761], ["Re", "4e", 0, 0.9131, 0.25], ["Re", "8f", 0.1014, 0.4086, 0.4114], ["B", "8f", 0.1039, 0.0462, 0.4655], ["B", "8f", 0.1271, 0.2138, 0.5207], ["B", "8f", 0.1995, 0.4517, 0.1307]], "relaxed_in": "r²SCAN", "starting_structure": "a calculated one from the Open Quantum Materials Database"}, "values": {"magnetic_order": "ferromagnetic", "kind_of_order_is_decided_in_this_method": false, "net_moment_μB_per_formula_unit": 13.9, "magnetisation_T": 1.22, "site_moments_μB": {"Gd": 6.98, "Re1": -0.07, "Re2": -0.03}, "spin_polarisation_at_fermi_level_percent": 1, "with_spin_orbit": {"sizes_of_spin_moments_μB": {"Gd": 6.95}, "net_spin_moment_μB_per_formula_unit": 13.83}, "without_it_on_the_same_k_points": {"sizes_of_spin_moments_μB": {"Gd": 6.98}, "net_spin_moment_μB_per_formula_unit": 13.88}, "list_of_orders": [{"order": "parallel spins", "energy_meV_per_magnetic_atom": 0}, {"order": "spins opposed in none of the Gd–Gd pairs at 3.11 Å, all at 3.32 Å and all at 5.21 Å", "energy_meV_per_magnetic_atom": 1.4}, {"order": "spins opposed in none of the Gd–Gd pairs at 3.11 Å, none at 3.32 Å and all at 5.21 Å", "energy_meV_per_magnetic_atom": 1.6}, {"order": "spins opposed in half of the Gd–Gd pairs at 3.11 Å, half at 3.32 Å and half at 5.21 Å", "energy_meV_per_magnetic_atom": 3.6}, {"order": "spins opposed in all of the Gd–Gd pairs at 3.11 Å, none at 3.32 Å and none at 5.21 Å", "energy_meV_per_magnetic_atom": 4.4}]}, "ground_state": {"method": "r²SCAN", "program": "dft", "energy_above_hull_meV_per_atom": 0}, "notes_on_the_results": {"notes": ["By their coarse meshes of k-points, the list's energies can be several meV off.", "The magnetic order is undecided, since the lowest states are too close to rank with confidence. One of them has opposed spins and no net moment, and the values are for another.", "This is the lowest state found from ten collinear starts. The list's distances and energies, per Gd, are from rougher runs with fewer k-points, on the structure relaxed from parallel spins. With the two compared states relaxed and with the full k-points, the best other state lies 1.4 meV per Gd higher. The list leaves out further states, from +5.1 up."]}}